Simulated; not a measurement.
{"formula": "IrCu2Zn5", "space_group": "I4/mmm", "property": "optical response and colour of a metal", "method": {"name": "r²SCAN", "program": "dft", "known_error": "In our tests on 21 metals, its reflectance near 633 nm missed the measured one by 4 percentage points in the median, but by 19 to 28 in copper, TiN and AuAl₂, and in an earlier test by 38 in VN."}, "notes": ["The spectrum is that of independent particles, without local fields or spin–orbit coupling. The free electrons' damping isn't calculated, but taken as 0.1 eV. The transitions between bands are smeared by 0.1 eV, and their lifetimes, which would smooth peaks and dips, are left out.", "A reflectance is a flat surface's at normal incidence, and the colour is that of its mirror reflection in daylight. They and ε are means over polarisations. The film is free-standing and has that mean ε, and the sunlight is AM1.5G. The sphere is far smaller than the wavelength, and a value for a range is a mean over photon energy.", "r²SCAN puts the filled d bands of Cu too high, so any transitions from them begin too low, in a true metal by some tenths of an eV.", "The lowest plasmon is taken as the first energy at which ε₁ rises through zero with an ε₂ under 2, or under 5 if that zero is sharp. The strongest peak of energy loss can lie far higher. Over 8 eV ε₁ often grazes zero, so the plasmon can be many eV wide, and another zero could have counted. Its energy hasn't been tested against measurement."], "values": {"unscreened_plasma_energy_of_free_electrons_eV": 6.69, "least_unscreened_plasma_energy_over_polarisations_eV": 5.12, "polarisation_of_plasmon_and_onset": "across c", "lowest_plasmon_eV": 14.6, "interband_onset_eV": null, "reflectance_percent": {"450 nm": 46, "550 nm": 58, "633 nm": 68, "650 nm": 69}, "permittivity_at_633_nm": {"ε1": -11, "ε2": 15}, "interband_ε2": {"0.5 eV": 43, "0.75 eV": 31, "1 eV": 35, "1.25 eV": 25, "1.5 eV": 21, "2 eV": 14, "3 eV": 12, "5 eV": 8.6}, "plasmonic_quality_−ε1/ε2_at_633_nm": 0.72, "colour_CIELAB": {"L*": 81, "a*": 5, "b*": 13, "C*": 14}, "sunlight_absorbed_by_an_opaque_piece_percent": 31, "daylight_through_a_10_nm_film_percent": 34, "width_of_hyperbolic_range_eV": 0.0, "absorption_of_a_small_sphere_in_water_um2_per_um3": {"400 to 700 nm": 21, "700 to 1350 nm": 3.4}, "mean_interband_ε2_from_800_to_2500_nm": 30}, "structure": {"cell": {"a": 3.85, "c": 14.044}, "sites": [["Ir", "2a", 0, 0, 0], ["Cu", "4e", 0, 0, 0.2466], ["Zn", "2b", 0, 0, 0.5], ["Zn", "8g", 0, 0.5, 0.1306]], "relaxed_in": "r²SCAN", "starting_structure": "a calculated one from the Alexandria database"}, "ground_state": {"method": "r²SCAN", "program": "dft", "energy_above_hull_meV_per_atom": 20, "magnetic_order": "none"}, "notes_on_the_results": {"notes": ["The free electrons' plasma energy is 6.69 eV (7.4 across c and 5.1 along c). The plasmon is given for light polarised across c, where the crystal conducts best. That polarisation's ε₁ first rises through zero at 2.79 eV, but with an ε₂ of 9.5 that is too damped to count as a plasmon. The lowest zero that is sharp, or has little loss, is the plasmon at 14.60 eV.", "For light polarised across c, the ε₂ of the transitions between bands is already over 1 at 0.3 eV, the lowest energy that is looked at, so no onset is given. A clear window, in which it stays under 1 just above the plasmon, is looked for only where the plasmon lies under 5 eV.", "The absorption of a small sphere of it in water has no strong, clear peak between 0.5 and 5 eV, but rises to 62 μm² per μm³ by 5 eV. The sphere's plasmon needs ε₁ near −3.5 and a small ε₂.", "From 2.79 eV to 3.80 eV, ε₁ is negative for one polarisation and positive for another, and that is the widest of several such stretches. But to count as hyperbolic it has to be larger in size than ε₂ in both, and no such range is 0.05 eV wide. Within that stretch it comes nearest at 3.12 eV, where ε is 0.83 + 10i across c and −4.2 + 16i along c."]}, "run_times": {"this_property": ["r²SCAN single point with independent-particle optics (8 atoms, 576 k-points, 99 bands, k·p interpolation between the k-points): 61 s on 4 vCPUs (AMD EPYC)."]}}